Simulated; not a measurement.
{"formula": "V2Rh5Ge", "space_group": "Pbam", "property": "altermagnetism and spin splitting", "method": {"name": "r²SCAN", "program": "dft", "known_error": "Its classing of a given order agreed with a second analysis for all 137 antiferromagnets in our tests, so it is as sure as the calculated order and structure."}, "notes": ["The remaining notes are on the crystal's structure and ground state.", "r²SCAN can give a metal moments that are too large, or that the real one lacks, and can choose the wrong order."], "values": {"is_altermagnet": false, "largest_spin_moment_within_a_sphere_μB": 1.17, "best_other_order_less_best_altermagnet_meV_per_magnetic_atom": -56}, "structure": {"cell": {"a": 5.348, "b": 10.474, "c": 3.891}, "sites": [["V", "4g", 0.1775, 0.1423, 0], ["Rh", "2b", 0, 0, 0.5], ["Rh", "4g", 0.1941, 0.3907, 0], ["Rh", "4h", 0.0651, 0.7439, 0.5], ["Ge", "2d", 0, 0.5, 0.5]], "relaxed_in": "r²SCAN", "starting_structure": "a calculated one from the Alexandria database"}, "ground_state": {"method": "r²SCAN", "program": "dft", "energy_above_hull_meV_per_atom": 0, "magnetic_order": "antiferromagnetic"}, "notes_on_the_results": {"notes": ["In the calculated order, spins are opposed in all of the V–V pairs at 3.50 Å and in all at 3.53 Å. The real crystal's pattern can be another.", "It isn't an altermagnet, since a translation takes one spin's atoms to the other's, which makes the two spins' bands the same at every k-point. Of the orders that were searched, the best altermagnet lies 56 meV per V higher. That compares the best order of each sort on the structure and k-points of the search's rougher runs, and so leaves out what each gains by relaxing."]}}